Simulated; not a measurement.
{"formula": "CsZnPO4", "space_group": "Pnma", "property": "electronic permittivity and Born charges", "method": {"name": "HSE06 perturbation theory, with the ions held, on the structure from r²SCAN", "program": "dft", "known_error": "In our tests of HSE06 on 19 crystals without moments, the electronic permittivity was typically 2% from the measured one, and at worst 35% too low."}, "notes": ["The indices and the reflectance, at normal incidence, hold well below the gap and above the vibrations, and the polarisability is by Clausius and Mossotti's relation. A single permittivity is a mean over directions, and the single index and the reflectance follow from the mean electronic permittivity. The principal indices are listed lowest first, and the birefringence is their spread.", "Tensors have x along a and y in the plane of a and b, and a Born tensor is that of the atom at its site's listed position, with a row for each direction of the field. An element's sites are numbered in the structure's order.", "The remaining notes are on the crystal's structure and ground state.", "The gap in r²SCAN is typically 20 to 30% too narrow, by our tests."], "caution": "Some of these results are doubtful; see the notes after them.", "structure": {"cell": {"a": 8.806, "b": 5.523, "c": 9.723}, "sites": [["Cs", "4c", 0.0046, 0.25, 0.2084], ["Zn", "4c", 0.3231, 0.25, 0.9175], ["P", "4c", 0.2129, 0.25, 0.5775], ["O", "4c", 0.0398, 0.25, 0.5782], ["O", "4c", 0.2764, 0.25, 0.7238], ["O", "8d", 0.2257, 0.5245, 1.0015]], "relaxed_in": "r²SCAN", "starting_structure": "a calculated one from the Materials Project"}, "values": {"electronic_permittivity": 2.51, "refractive_index": 1.58, "principal_refractive_indices": [1.579, 1.586, 1.589], "birefringence": 0.01, "reflectance_below_the_gap": 0.051, "electronic_polarisability_Å3_per_formula_unit": 9.45, "electronic_permittivity_tensor": [[2.49, 0, 0], [0, 2.52, 0], [0, 0, 2.52]], "born_charges_e": [{"site": "Cs", "mean": 1.34, "tensor": [[1.33, 0, 0.03], [0, 1.34, 0], [0.02, 0, 1.35]]}, {"site": "Zn", "mean": 2.19, "tensor": [[2.1, 0, 0.15], [0, 2.22, 0], [-0.08, 0, 2.23]]}, {"site": "P", "mean": 3.47, "tensor": [[3.4, 0, 0.31], [0, 3.48, 0], [-0.02, 0, 3.52]]}, {"site": "O1", "mean": -1.71, "tensor": [[-2.8, 0, 0.01], [0, -1.18, 0], [0.02, 0, -1.15]]}, {"site": "O2", "mean": -1.79, "tensor": [[-1.35, 0, -0.77], [0, -1.25, 0], [-0.59, 0, -2.76]]}, {"site": "O3", "mean": -1.75, "tensor": [[-1.35, -0.12, -0.06], [-0.16, -2.31, -0.58], [-0.11, -0.59, -1.59]]}]}, "ground_state": {"method": "r²SCAN", "program": "dft", "energy_above_hull_meV_per_atom": 15, "magnetic_order": "none"}, "notes_on_the_results": {"notes": ["The structure's stability wasn't tested in HSE06. In r²SCAN a vibration at Γ is imaginary, at 79i cm⁻¹.", "The remaining notes are on the crystal's structure and ground state.", "The crystal lies 15 meV per atom above another structure of this formula, one from the Materials Project in space group P2_1/c."]}, "run_times": {"this_property": ["HSE06 single point (28 atoms, 8 k-points): 25 s on 16 vCPUs (Intel Xeon).", "HSE06 DFPT permittivity and Born charges with their ground state (28 atoms, 8 k-points, further k-points of its own for the field's response): 1.9 min on 16 vCPUs (Intel Xeon).", "Together these used 37 vCPU-minutes."]}}